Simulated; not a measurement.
{"formula": "K3MnH5", "space_group": "I4/mcm", "property": "band gap and magnetic moments under pressure", "method": {"name": "r²SCAN, from cells of slightly less and more volume with the shape and atoms relaxed, at 0 K", "program": "dft", "known_error": "In our tests of r²SCAN on nine mostly stiff crystals without moments, the gap's dE/d ln V was on average 1.0 eV from the measured one and its dE/dP 7 meV per GPa, though a soft crystal's error per GPa can be many times that, and those tests say nothing of a magnet's slopes."}, "notes": ["The remaining notes are on the crystal's structure and ground state.", "r²SCAN can choose the wrong magnetic order, or give one to a crystal that really has none."], "caution": "Some of these results are doubtful; see the notes after them.", "values": {"gap_slope_with_pressure_meV_per_GPa": -23.9, "gap_slope_with_log_volume_eV": 0.39, "least_direct_gap_slope_with_log_volume_eV": 1.01, "log_moment_slope_with_log_volume": 0.07, "hydrostatic_bulk_modulus_GPa": 16.4}, "structure": {"cell": {"a": 7.532, "c": 11.615}, "sites": [["K", "4a", 0, 0, 0.25], ["K", "8h", 0.182, 0.682, 0], ["Mn", "4b", 0, 0.5, 0.25], ["H", "4c", 0, 0, 0], ["H", "16l", 0.1297, 0.6297, 0.3434]], "relaxed_in": "r²SCAN", "starting_structure": "a calculated one from the Materials Project"}, "ground_state": {"method": "r²SCAN", "program": "dft", "energy_above_hull_meV_per_atom": 0, "band_gap_eV": 3.0, "magnetic_order": "antiferromagnetic"}, "notes_on_the_results": {"notes": ["With 2% less and more volume (steps of 0.02 in ln V), and the shape and atoms relaxed, in the same magnetic order, the pressure changes by +0.34 and −0.31 GPa, which is a bulk modulus of 16.4 GPa. Each 1% of volume changes a by 0.39% and c by 0.21%.", "The r²SCAN gap changes by −9 meV when squeezed and by +6 meV when stretched, so dE/d ln V is 0.39 eV and dE/dP is −23.9 meV per GPa.", "The least direct gap changes by −22 meV when squeezed and by +19 meV when stretched, so its dE/d ln V is 1.01 eV and its dE/dP is −61.7 meV per GPa.", "The integral of the spin density's size, which is 0.56 μB per atom, changes by −0.13% when squeezed and by +0.13% when stretched, so d ln m/d ln V is 0.07.", "A slope of under 1 eV in the volume is within the method's error, so even its sign is unsure.", "The remaining notes are on the crystal's structure and ground state.", "Without a U, the gap in r²SCAN of a compound with moments on an open d shell can be several times too narrow."]}, "run_times": {"this_property": ["r²SCAN relaxation in a fixed cell, 5 runs (18 atoms, 5×5×5 k-mesh, spin-polarised): from 16 s (1 step) to 25 s (4 steps) on 16 vCPUs (AMD EPYC), summing to 1.7 min.", "r²SCAN single point with band energies, 3 runs (18 atoms, 5×5×5 k-mesh, spin-polarised): from 15 s to 18 s (both of those: bands at 34 k-points) on 16 vCPUs (AMD EPYC), summing to 51 s.", "Together these used 41 vCPU-minutes."]}}